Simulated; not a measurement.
{"formula": "HfAl3", "space_group": "I4/mmm", "property": "phonon-limited electrical resistivity", "method": {"name": "Harmonic phonons and their coupling to the electrons by linear response in r²SCAN, without spin–orbit coupling, and then the Boltzmann equation, whose result our own script scales to the converged plasma energy", "program": "our DFT code", "known_error": "In our tests it gave 0.35 to 1.6 times the measured resistivities of 37 compounds, and typically 0.85 times."}, "notes": ["The mesh of phonons stands for a supercell 12 Å wide. The electrons' smearing of 0.4 eV, with which the phonons were calculated, can hide a weak charge-density wave. For the sums over the Fermi surface, the phonons and their coupling were interpolated onto a much denser mesh.", "The resistivity that is given without an axis is the inverse of the conductivity's mean over directions, the mean free path is a mean too, and the plasma energy a root mean square.", "In our tests on 20 superconductors, λ in r²SCAN was typically 1.5 times the value inferred from experiment."], "caution": "The crystal's structure or ground state is in some doubt; see the notes after the results.", "values": {"resistivity_300K_microohm_cm": 11, "resistivity_by_axis_300K_microohm_cm": {"a": 9.2, "c": 19}, "resistivity_rise_300K_percent_per_K": 0.39, "resistivity_77K_microohm_cm": 1.2, "resistivity_of_8nm_wire_along_best_of_three_axes_300K_microohm_cm": 26, "current_weighted_mean_free_path_300K_nm": 17, "drude_lifetime_300K_fs": 20, "electronic_thermal_conductivity_by_wiedemann_franz_300K_W_per_m_K": 66, "plasma_energy_eV": 4.7, "plasma_energy_by_axis_eV": {"a": 5.1, "c": 3.7}, "root_mean_square_fermi_speed_1e6_m_per_s": 0.73, "states_of_both_spins_at_fermi_level_per_eV_per_atom": 0.26, "electron_phonon_coupling_lambda": 0.23, "transport_electron_phonon_coupling": 0.23, "phonon_energy_below_which_half_of_the_transport_coupling_lies_meV": 26, "phonon_energy_below_which_half_of_the_resistivity_at_77K_lies_meV": 16}, "measured": ["Measured: resistivity 16.8 μΩ cm (293 K)."], "structure": {"cell": {"a": 3.974, "c": 17.07}, "sites": [["Hf", "4e", 0, 0, 0.1194], ["Al", "4c", 0, 0.5, 0], ["Al", "4d", 0, 0.5, 0.25], ["Al", "4e", 0, 0, 0.3749]], "relaxed_in": "r²SCAN", "starting_structure": "a calculated one from the Materials Project"}, "ground_state": {"method": "r²SCAN", "program": "our DFT code", "energy_above_hull_meV_per_atom": 0, "magnetic_order": "none"}, "notes_on_the_results": {"notes": ["In μΩ cm, the resistivity is 1207 times the transport coupling, λ_tr, over the square of the plasma energy in eV, times 0.91 for how fully 300 K excites the phonons, and times 0.95 for the rest: the current favours the states that scatter least, and the bands change within kT of the Fermi level. The rise with temperature and the value at 77 K are by Ziman's formula, which at 77 K lay 10 to 80% above the full Boltzmann equation in our tests.", "The wire is a square one along a, the best of three directions at right angles, whose walls scatter every electron diffusely. Wires in other directions may differ: in our two tests on cubic metals, they gave up to 7% more in NiAl, and about twice as much in ReO₃.", "The mean free path isn't scaled to the converged plasma energy, and its convergence with the mesh for the Fermi surface wasn't checked. With an eighth of the points on the mesh for the Fermi surface, the resistivity comes out within 1%, and the wire's differs by 7%. The density of states on the mesh for the Fermi surface is 3% above the converged one, so λ is probably about as much too high. The figure that is given for the states at the Fermi level is the converged one, and not the mesh's. The phonons' own mesh wasn't refined. The phonons were calculated directly at none of the wavevectors that would double the primitive cell, so an instability there could be missed.", "The remaining notes are on the crystal's structure and ground state.", "Only estimates put some other structures of this formula higher, so one may still be lower. They rest partly on a stored DFT result in ABINIT's r²SCAN, shifted by a fit to the scale of our DFT code's r²SCAN, and partly on a structure that a learned potential relaxed, and DFT didn't."]}, "run_times": {"this_property": ["Our DFT code, r²SCAN single point, 2 runs (8 atoms): 5 s (64 k-points) and 8 s (675 k-points) on 4 vCPUs (AMD EPYC).", "Our DFT code, r²SCAN relaxation (8 atoms, 400 k-points, 4 steps): 10 s on 16 vCPUs (AMD EPYC).", "Our DFT code, r²SCAN DFPT electron–phonon coupling with its ground state, Boltzmann resistivity and Eliashberg equations (8 atoms, 243 k-points, 9-point q-mesh, 4,608-point fine k- and q-mesh): 45 min on 16 vCPUs (AMD EPYC).", "Together these used 12 vCPU-hours."]}}